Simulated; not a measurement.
{"property": "capture of carriers at a defect's level", "host": "α-Al₂O₃", "formula": "Al2O3", "space_group": "R-3c", "defect": "Cl on a site of O next to Ge on a site of Al", "symbol": "Cl_O–Ge_Al", "level": "(+2/+1)", "series": ["Capture at the levels of Cl_O–Ge_Al in α-Al₂O₃", "Capture at the (+2/+1) level of Cl_O in α-Al₂O₃, alone and with a neighbouring defect", "Capture at the (+2/+1) level of Ge_Al in α-Al₂O₃, alone and with a neighbouring defect"], "method": "Every value is calculated by DFT, and not measured, in our plane-wave PAW DFT code. Each is under its method's name: the screened hybrid HSE06; DD-r²SCAN, which is r²SCAN with a share of 1/ε∞ = 0.322 of unscreened exact exchange; the middle-range hybrid HISS; or plain r²SCAN, whose gap is too narrow. The cell has 190 sites, on r²SCAN's lattice, with one mean-value k-point and smooth cutoffs centred on 510 eV (HSE06 and HISS) and 540 eV (DD-r²SCAN and r²SCAN). Each charge's start came from a search of many sites, shapes and spins in r²SCAN and HSE06, on an earlier build. HSE06 relaxed those starts. To find two states that a downhill path joins, one charge's structure is then given the other charge and relaxed. Each method relaxed both states at those spins, and followed each along the line through the minima, with closed shells kept unpolarised. Lower electronic states were searched for at both minima's structures, and not at the other points. The points take a looser SCF tolerance than the default, which moved a test's energy by under 0.2 meV. Where the carrier leaves its orbital on the defect, the difference of the two curves is extended as a straight line. Levels have Kumagai and Oba's correction (Phys. Rev. B 89, 195205), and count from that method's own band edges. The ions beyond the cell are added, as a second vibration that a point charge displaces, to the relaxation energies, Huang–Rhys factors, light, barriers and cross-sections. Cross-sections follow Alkauskas, Yan and Van de Walle (Phys. Rev. B 90, 075202), on each method's anharmonic curves. All take HSE06's electron–phonon coupling with the bands within 26 meV of the edge, uncorrected for the cell's charge, and a point charge's Sommerfeld factor at HSE06's harmonic mean mass. That analysis is by our own code. There is no spin–orbit coupling, dispersion term, vibrational entropy or narrowing of the gap by vibrations.", "lab_check": {"result": "This kind missed most of the marks that were set before it was compared with measurements. Only its levels passed. The figures are HSE06's, mostly for Si, Ge and GaN, and no gate oxide or silicon nitride was checked.", "levels": "Passed in HSE06 and DD-r²SCAN, and missed in the other two. 55 of 57 were found, and missed by 0.13 eV on average (10% of the gap), and by up to 0.67. DD-r²SCAN's missed by 0.13, HISS's by 0.18 and r²SCAN's by 0.28. Differences within a host missed by 0.14 eV, which is 90% of their mean size, though those over 0.2 eV had the right sign in 93% of pairs. The only three in oxides (Ga₂O₃ and ZnO) were all about 0.4 eV too shallow (34 to 71% of their depth). HSE06's gaps of GaN and AlN are 8% too narrow, and the other hybrids' 5 to 16% too wide. Oxides' gaps may be further off.", "relaxation_energies": "Missed. 20 were too large by 0.17 eV on average (53% of the measured mean), as an offset and not a factor, and the other hybrids' were larger still. In GaN about 0.07 eV of that comes from how the measured ones are defined. Changes within a host were good to 28%, and those over 0.1 eV had the right sign in 96% of pairs. Ten phonon energies were 37% too low, largely as they leave out the ions beyond the cell.", "light": "Missed. All 16 energies were too low, by 0.45 eV on average (17%; DD-r²SCAN's missed by 12% and HISS's by 11%) and by up to 1.3 in ZnO, though changes over 0.2 eV within a host all had the right sign. Ten widths in GaN were within 11% on average, but their order was unreliable.", "cross_sections": "Missed badly. 30 of 44 got a value. The 16 that release under three times their relaxation energy were off by a median factor of 10, and by up to 10⁵. The other 14 were off by a median factor of about 6,000, and by up to 10¹⁰ or more, nearly all too low, as were all 7 at attractive centres.", "barriers": "Missed. The cross-sections' own had a value for only 11, which missed by 0.02 eV on average, or as much as their size. Of the 16 classical barriers on the curves, 8 were under 0.1 eV, and the rest were 0.12 to 2.3 eV. So a high barrier or a small cross-section here doesn't show that the real capture is slow."}, "known_error": "A random sample, of 69 levels of 25 defects, was repeated in HSE06 in a cell about twice as large, at one k-point. In gaps over 2 eV the levels moved by 0.3% of the gap on average, the relaxation energies by 1.5% of their mean and the barriers by 5% of theirs. In narrower gaps those were 1.3%, 7% and 27%, the last mostly in a few cases. Cross-sections typically moved under twofold, but at worst by over 10⁵ (in Ge). By the later, fuller set of those repeats, about one in nine distances between the minima, and one in seven Huang–Rhys factors, moved by 10% or more. Searching 26 crossings in all coordinates changed their barriers by about 20% of their mean, and lowered 5 by over 0.1 eV. In a small cell, VASP's HSE06 repeated 172 sums of the two relaxation energies to 0.3% of their mean in the wider gaps, and to 0.5% in the narrower. In one more it ended in another electronic state, and was 55% higher. A barrier that rests on an extended curve is rough. Searching 61 defects again, with three times the random moves, found a lower state at 7 of their 183 stable charges (4%).", "definitions": "Q is the mass-weighted distance along the straight line from the higher charge's minimum (x = 0) to the lower's (x = 1). A charge's relaxation energy is its energy at the other's structure above its own minimum. Its phonon energy is from the cell's curvature along Q about that minimum, and its Huang–Rhys factor counts the phonons in its relaxation. A barrier on the curves is the least classical energy at which the two states meet, with the carrier at its band's edge. Tunnelling or a crossing off the line can make a real activation energy far lower, and a repulsive centre's field adds to it. Marcus's is (released − λ)²/4λ, for the mean relaxation energy λ, where the two are within twofold. A capture is inverted if it releases more than the final charge's relaxation energy. Light's energies are vertical ones, between the level and that band's edge. They're given where they lie in the gap and both charges keep the carrier on the defect, and don't show that it glows. A width is at half height, for a Gaussian. It takes one vibration along the line for all those in the cell, and so is narrower than they would give wherever soft and stiff ones both take part. A cross-section is for direct capture by many phonons alone, into one final structure, and is the coefficient over √(3kT/m), with the density-of-states mass. It leaves out capture through excited or hydrogen-like states, other vibrations, Auger capture and light, so a real one can be far larger. The carrier is taken to be in its band, though many oxides trap holes by themselves. A host's atom between the sites, with an empty site beside it, has sometimes just swung aside by about 1 Å, with its bonds whole. A small v is a vacancy.", "notes_with_values_in_HSE06_unless_they_name_another_method": ["Some of these results are doubtful; see the notes after them."], "band_gap_eV": {"HSE06": 8.11, "DD-r²SCAN": 10.15, "HISS": 9.45, "r²SCAN": 7.15}, "level_above_valence_band_eV": {"HSE06": 4.98, "DD-r²SCAN": 6.19, "HISS": 5.77, "r²SCAN": 4.11}, "distance_between_the_minima_u½Å": {"HSE06": 2.07, "DD-r²SCAN": 2.42, "HISS": 2.24, "r²SCAN": 2.07}, "longest_move_of_an_atom_Å": {"HSE06": 0.21, "DD-r²SCAN": 0.19, "HISS": 0.2, "r²SCAN": 0.2}, "part_of_each_relaxation_energy_from_ions_beyond_the_cell_eV": 0.39, "states": [{"charge": 2, "net_spin_μB": 0, "structure_in_HSE06": "One Cl lies on a 4-fold site of O, with 3 Al at 2.14 to 2.27 Å, 1 Ge at 2.29 Å and 8 O at 2.65 to 2.77 Å. One Ge lies on a 6-fold site of Al, with 5 O at 1.77 to 2.01 Å and 1 Cl at 2.29 Å. Those two atoms are 2.29 Å apart. Only an atom's twelve nearest neighbours are counted, and others may be as near as the last.", "relaxation_energy_eV": {"HSE06": 1.86, "DD-r²SCAN": 1.99, "HISS": 2.0, "r²SCAN": 1.78}, "phonon_energy_meV": {"HSE06": 58, "DD-r²SCAN": 53, "HISS": 57, "r²SCAN": 56}, "Huang_Rhys_factor": {"HSE06": 29.0, "DD-r²SCAN": 33.0, "HISS": 32.0, "r²SCAN": 28.0}}, {"charge": 1, "net_spin_μB": 1, "structure_in_HSE06": "One Cl lies on a 4-fold site of O, with 3 Al at 2.13 to 2.25 Å, 1 Ge at 2.37 Å and 6 O at 2.68 to 2.74 Å. One Ge lies on a 6-fold site of Al, with 5 O at 1.83 to 2.21 Å and 1 Cl at 2.37 Å. Those two atoms are 2.37 Å apart.", "relaxation_energy_eV": {"HSE06": 1.84, "DD-r²SCAN": 1.98, "HISS": 1.99, "r²SCAN": 1.78}, "phonon_energy_meV": {"HSE06": 52, "DD-r²SCAN": 46, "HISS": 50, "r²SCAN": 51}, "Huang_Rhys_factor": {"HSE06": 31.0, "DD-r²SCAN": 38.0, "HISS": 35.0, "r²SCAN": 31.0}}], "electron_capture": {"reaction": "Cl_O–Ge_Al(+2) + e⁻ → Cl_O–Ge_Al(+1)", "centre": "attractive", "energy_released_eV": {"HSE06": 3.14, "DD-r²SCAN": 3.96, "HISS": 3.67, "r²SCAN": 3.04}, "barrier_rests_on_an_extended_curve_in": "HSE06, DD-r²SCAN, HISS and r²SCAN", "Marcus's_barrier_eV": {"HSE06": 0.22, "DD-r²SCAN": 0.49, "HISS": 0.35, "r²SCAN": 0.22}, "emitted_light_eV": {"HSE06": 1.29, "DD-r²SCAN": 1.98, "HISS": 1.68, "r²SCAN": 1.26}, "its_width_at_0_K_eV": {"HSE06": 0.79, "DD-r²SCAN": 0.79, "HISS": 0.82, "r²SCAN": 0.78}, "absorbed_light_that_frees_the_carrier_eV": {"HSE06": 4.99, "DD-r²SCAN": 5.95, "HISS": 5.67, "r²SCAN": 4.82}, "doubts_on_the_cross_section": "With the coupling at Cl_O–Ge_Al(+2) instead, HSE06 gives 9.9e-16 cm². An attractive centre often captures much faster through its hydrogen-like states.", "direct_multiphonon_cross_section_at_300_K_cm²": {"HSE06": 3e-18, "DD-r²SCAN": 7.7e-21, "HISS": 2e-19, "r²SCAN": 4.5e-18}, "its_range_among_the_hybrids_in_decades": 2.6, "in_HSE06": {"coupling_eV_per_u½Å": 0.0029, "coupling_taken_at": "Cl_O–Ge_Al(+1)", "Sommerfeld_factor_at_300_K": 20.0, "coefficient_at_300_K_cm³_per_s": 5.7e-11, "cross_section_cm²": {"150 K": 3.8e-18, "450 K": 4e-18}, "its_activation_energy_near_300_K_eV": 0.01}}, "hole_capture": {"reaction": "Cl_O–Ge_Al(+1) + h⁺ → Cl_O–Ge_Al(+2)", "centre": "repulsive", "energy_released_eV": {"HSE06": 4.98, "DD-r²SCAN": 6.19, "HISS": 5.77, "r²SCAN": 4.11}, "barrier_on_the_curves_eV": {"DD-r²SCAN": "over 2.5"}, "Marcus's_barrier_eV": {"HSE06": 1.32, "DD-r²SCAN": 2.23, "HISS": 1.79, "r²SCAN": 0.76}, "emitted_light_eV": {"HSE06": 3.12, "DD-r²SCAN": 4.2, "HISS": 3.78, "r²SCAN": 2.33}, "its_width_at_0_K_eV": {"HSE06": 0.79, "DD-r²SCAN": 0.77, "HISS": 0.8, "r²SCAN": 0.76}, "absorbed_light_that_frees_the_carrier_eV": {"HSE06": 6.82, "DD-r²SCAN": 8.17, "HISS": 7.77, "r²SCAN": 5.89}, "direct_multiphonon_cross_section_at_300_K_cm²": {"HSE06": "under 1e-24", "DD-r²SCAN": "under 1e-24", "HISS": "under 1e-24", "r²SCAN": 1.6e-24}, "in_HSE06": {"coupling_eV_per_u½Å": 0.039, "coupling_taken_at": "Cl_O–Ge_Al(+2)", "Sommerfeld_factor_at_300_K": 0.0013}}, "agreement_between_methods": {"the_level_lies": {"in the gap's upper half": "HSE06, DD-r²SCAN, HISS and r²SCAN"}, "the_lower_barrier_on_the_curves_is": {"the electron's": "HSE06, DD-r²SCAN, HISS and r²SCAN"}, "the_electron's_capture_is": {"inverted": "HSE06, DD-r²SCAN, HISS and r²SCAN"}, "the_hole's_capture_is": {"inverted": "HSE06, DD-r²SCAN, HISS and r²SCAN"}, "range_of_λ_among_the_hybrids_as_percent_of_its_mean": 7}, "atoms_in_HSE06": {"orbital_that_takes_the_carrier": "By Löwdin's projections at x = 0.5 and one k-point, which can make like atoms differ, it has 47% on Ge1 (mostly s), 9% on O3 (mostly p), 9% on O2 (mostly p), 7% on O1 (mostly p), 7% on O4 (mostly p) and 5% on Cl1 (mostly p), and 1% on the half of the atoms that is furthest from the defect.", "bonds_and_near_distances_that_change_most_Å_from_+2_to_+1": ["O4–Ge1 1.939 → 2.178", "O5–Ge1 2.007 → 2.207", "O3–Ge1 1.853 → 2.007", "Al4–O3 2.053 → 1.916", "Al1–O3 2.098 → 1.972", "Al3–O4 2.136 → 2.014"], "columns": "atom | place at x = 0, in Å from the defect's middle | move to x = 1, in Å | moments at x = 0 and 1, in μB | Bader charges likewise", "nearest_atoms": ["Cl1 | 0.43 -0.76 -0.73 | 0.00 0.00 0.00 | 0.00 0.07 | -0.85 -0.88", "Ge1 | -0.43 0.76 0.73 | -0.01 -0.01 0.14 | 0.00 0.35 | 2.54 1.93", "O1 | -1.18 2.17 1.50 | -0.06 0.10 0.01 | 0.00 0.10 | -1.55 -1.57", "O2 | -1.28 -0.71 1.45 | -0.10 -0.12 0.04 | 0.00 0.11 | -1.55 -1.58", "O3 | 1.25 0.56 1.49 | 0.19 -0.05 0.06 | 0.00 0.13 | -1.55 -1.59", "O4 | 0.30 1.90 -0.66 | 0.01 0.07 -0.12 | 0.00 0.07 | -1.58 -1.63", "O5 | -1.83 0.64 -0.70 | -0.07 -0.01 -0.07 | 0.00 0.05 | -1.60 -1.64", "Al1 | 2.31 -0.81 0.29 | -0.01 0.02 0.03 | 0.00 0.01 | 2.57 2.57", "Al2 | -0.54 -2.42 -1.71 | 0.01 0.03 0.00 | 0.00 0.01 | 2.57 2.57", "Al3 | -0.50 0.69 -2.22 | 0.00 0.04 0.08 | 0.00 0.01 | 2.58 2.58", "Al4 | 1.99 -0.75 2.89 | 0.01 0.01 0.00 | 0.00 0.01 | 2.59 2.59"]}, "curves_in_HSE06": {"columns": "x | Q in u½Å | the cell's energy in eV above its own minimum, of Cl_O–Ge_Al(+2) | of Cl_O–Ge_Al(+1). Brackets mark a point that the curve leaves out, as one charge's electrons are changing their state there or before it, and a dash one that wasn't obtained.", "points": ["-1.13 | -2.33 | 2.625 | –", "-0.85 | -1.76 | 1.421 | –", "-0.58 | -1.19 | 0.619 | (3.368)", "-0.30 | -0.61 | 0.156 | 2.404", "0.00 | 0.00 | 0.000 | 1.447", "0.25 | 0.52 | 0.102 | 0.811", "0.50 | 1.04 | 0.393 | 0.357", "0.75 | 1.55 | 0.852 | 0.088", "1.00 | 2.07 | 1.461 | 0.000", "1.31 | 2.72 | 2.411 | 0.135", "1.66 | 3.44 | 3.688 | 0.591", "2.03 | 4.20 | 5.225 | 1.390", "2.42 | 5.02 | 7.065 | 2.587"]}, "host_crystal": {"primitive_cell_Å": ["-4.7596 0.0000 0.0000", "2.3798 -4.1219 0.0000", "-2.3798 1.3740 4.3321"], "supercell_matrix": [[-2, -3, -1], [0, 2, -1], [3, 0, -1]], "nearest_image_Å": 12.7, "means_over_directions_in_r²SCAN": {"optical_permittivity": 3.1, "static_permittivity": 10.1, "mean_longitudinal_optical_phonon_meV": 108}, "masses_of_one_band_and_valley_in_HSE06": {"electron": {"density_of_states": 0.38, "harmonic_mean": 0.38}, "hole": {"density_of_states": 2.1, "harmonic_mean": 0.9}}}, "notes_on_the_results": {"notes_with_values_in_HSE06_unless_they_name_another_method": ["Cl_O–Ge_Al(+1) is never the lowest charge (a negative U), by at least 0.25 eV: +2 and 0 are equal at 4.72 eV from the valence band's edge.", "In the search for starts this pair at +2 lay above its separated parts at every Fermi level, so there it isn't bound, and would last only while they can't move."]}, "run_times": ["HSE06 relaxation and search for lower electronic states in our DFT code, 3 runs (190 atoms): 18 to 20 s each on one H100.", "HSE06 in our DFT code: both charges' relaxations, the points of both curves, and the searches for lower electronic states (190 atoms): 183 s on one H100.", "HSE06 relaxation of the perfect supercell, and band edges in the primitive cell, in our DFT code (190 atoms): 22 s on one H200.", "HSE06 electron–phonon couplings with the band edges in our DFT code (190 atoms): 104 s on one H100.", "DD-r²SCAN in our DFT code: both charges' relaxations, the points of both curves, and the searches for lower electronic states (190 atoms): 221 s on one H100.", "DD-r²SCAN relaxation of the perfect supercell, and band edges in the primitive cell, in our DFT code (190 atoms): 14 s on one H200.", "HISS in our DFT code: both charges' relaxations, the points of both curves, and the searches for lower electronic states (190 atoms): 189 s on one H100.", "HISS relaxation of the perfect supercell, and band edges in the primitive cell, in our DFT code (190 atoms): 28 s on one H200.", "r²SCAN in our DFT code: both charges' relaxations, the points of both curves, and the searches for lower electronic states (190 atoms): 643 s on 32 vCPUs (AMD EPYC 9755).", "r²SCAN relaxation of the perfect supercell, and band edges in the primitive cell, in our DFT code (190 atoms): 12 s on 32 vCPUs (AMD EPYC)."]}